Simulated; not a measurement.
{"formula": "Ti5Si4", "space_group": "Pnma", "property": "relaxed structure and formation energy", "method": {"name": "r²SCAN", "program": "dft", "known_error": "On alloys and other crystals with few anions or none in our tests, it missed measured formation enthalpies by 0.05 eV per atom and volumes by 1.5% on average."}, "notes": ["A learned potential took the relaxation's first steps, and DFT finished it. No distortion of lower symmetry was looked for, except any that an order of spins or orbitals brings, so the crystal may be unstable against one.", "The hull is built from a list of measured and predicted phases of these elements, in the same method. Most of those were relaxed by a learned potential and then loosely by DFT, which in a few left the potential's cell as it was.", "In our tests the cohesive energies of 22 transition metals missed by 0.4 eV per atom on average, and a compound carries its elements' errors in proportion.", "The states at the Fermi level are averaged over about 0.1 eV.", "A label such as Ti1 counts that element's sites, in the structure's order.", "The formation energy is relative to ω-Ti (lower in r²SCAN than its usual form) and diamond Si."], "structure": {"cell": {"a": 6.488, "b": 12.639, "c": 6.62}, "sites": [["Ti", "4c", 0.1642, 0.25, 0.0039], ["Ti", "8d", 0.0018, 0.0958, 0.6768], ["Ti", "8d", 0.1595, 0.6261, 0.8271], ["Si", "4c", 0.0395, 0.25, 0.3926], ["Si", "4c", 0.2996, 0.25, 0.6426], ["Si", "8d", 0.1743, 0.0381, 0.0339]], "relaxed_in": "r²SCAN", "before_relaxation": {"source": "a calculated one from the Materials Cloud three-dimensional crystals database, as copied in the data set Massive Atomic Diversity", "space_group": "Pnma", "cell": {"a": 6.454, "b": 12.549, "c": 6.575}, "sites": [["Ti", "4c", 0.1645, 0.25, 0.0049], ["Ti", "8d", 0.0031, 0.095, 0.6765], ["Ti", "8d", 0.1582, 0.6264, 0.8277], ["Si", "4c", 0.0397, 0.25, 0.3937], ["Si", "4c", 0.3016, 0.25, 0.645], ["Si", "8d", 0.176, 0.0384, 0.0342]]}}, "values": {"formation_energy_eV_per_atom": -0.815, "energy_above_hull_meV_per_atom": 0, "cohesive_energy_eV_per_atom": 5.49, "band_gap_eV": 0.0, "states_at_fermi_level_per_eV_per_atom": 0.52, "unenhanced_sommerfeld_coefficient_mJ_per_K2_per_mol_of_atoms": 1.23, "density_g_per_cm3": 4.3, "volume_Å3_per_atom": 15.08, "magnetic_order": "none", "dimensions_of_bonding": 3, "is_polar": false, "nearest_neighbours_Å": {"Si–Si": 2.36, "Ti–Si": 2.48}, "neighbours": {"Ti1": "6 Si at 2.53 to 2.70 Å and 8 Ti at 2.85 to 3.17 Å", "Ti2": "7 Si at 2.64 to 2.86 Å and 10 Ti at 3.10 to 3.58 Å", "Ti3": "6 Si at 2.48 to 2.62 Å and 10 Ti at 2.85 to 3.58 Å", "Si1": "1 Si at 2.36 Å and 8 Ti at 2.50 to 2.72 Å", "Si2": "1 Si at 2.36 Å and 8 Ti at 2.55 to 2.75 Å", "Si3": "8 Ti at 2.48 to 2.86 Å and 1 Si at 2.50 Å"}, "lowest_mixture_of_other_formulas": [{"formula": "TiSi", "space_group": "Pnma", "share_of_atoms": 0.556, "formation_energy_eV_per_atom": -0.796, "structure_is_from": "the Materials Project"}, {"formula": "Ti5Si3", "space_group": "P6_3/mcm", "share_of_atoms": 0.444, "formation_energy_eV_per_atom": -0.802, "structure_is_from": "the Materials Project"}], "energy_above_that_mixture_meV_per_atom": -17}, "measured": ["Measured on Ti5Si4 (tetragonal, P41212): density 4.25 g/cm³.", "Measured on Ti5Si4 (P41212): formation enthalpy -707 kJ/mol (direct reaction calorimetry)."], "notes_on_the_results": {"notes": ["Another structure of this formula, one from the Materials Project in space group P4_12_12, lies 4 meV per atom below the crystal, which counts as a tie, and has nearly the same volume.", "The relaxed crystal is itself among the listed phases, one built by analogy with a form of Ti₅Ge₄.", "No lower state came from starting with parallel or opposed spins."]}, "run_times": {"relaxation_and_ground_state": ["The learned potential PET-MAD, first guess at the structure, which DFT may not use (36 atoms): 11 s on 4 vCPUs (Intel Xeon).", "r²SCAN single point (36 atoms, 18 k-points, spin-polarised): 2.9 min on 4 vCPUs (Intel Xeon).", "r²SCAN single point, 13 runs: from 8 s (36 atoms, 64 k-points, light settings) to 3.0 min (72 atoms, 32 k-points, spin-polarised, light settings) on 16 vCPUs, summing to 15 min.", "r²SCAN relaxation (36 atoms, 64 k-points, 5 steps): 51 s on 16 vCPUs (AMD EPYC).", "r²SCAN single point with band energies (36 atoms, 90 k-points, bands at 107 k-points): 31 s on 16 vCPUs (AMD EPYC).", "Together these used 4.6 vCPU-hours."]}}